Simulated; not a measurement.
{"formula": "Cs8Br3Cl4", "space_group": "C2/m", "property": "refractive index and optical absorption", "method": {"name": "r²SCAN+rVV10 by independent particles, moved to HSE06's gap, without excitons, local fields, phonons or spin–orbit coupling", "program": "dft", "known_error": "We have no test on magnets, and in our tests on 54 other crystals with direct gaps over 1.2 eV, it missed the refractive index measured below the gap by 3% on average."}, "notes": ["In a magnet one shift for all transitions is crude, and those within an ion's own shell, which colour many such crystals, are missing.", "The onsets share the error of HSE06's gap. We have no test on such magnets, and in our tests on 44 magnetic insulators of 3d metals HSE06 missed the measured gap by 0.7 eV on average.", "The remaining notes are on the crystal's structure and ground state.", "r²SCAN+rVV10 can choose the wrong magnetic order, or give one to a crystal that really has none."], "caution": "Some of these results are doubtful; see the notes after them.", "values": {"refractive_index_at_long_wavelengths": 1.85, "electronic_permittivity": 3.43, "refractive_index_at_589_nm": 1.36, "refractive_index_at_589_nm_by_polarisation": {"at 59° from a": 1.35, "along b": 1.36, "at 14° from c": 1.38}, "birefringence_at_long_wavelengths": 0.046, "birefringence_at_589_nm": 0.035, "abbe_number": null, "onset_of_direct_absorption_at_1_per_μm_eV": 0.8, "onset_above_band_gap_eV": 0.2, "onset_of_direct_absorption_at_10_per_μm_eV": 0.93, "direct_absorption_at_589_nm_per_μm": 4.7, "efficiency_of_an_ideal_solar_cell_0.5_μm_thick_by_direct_absorption_percent": 12.6}, "structure": {"cell": {"a": 14.167, "b": 14.17, "c": 10.024, "beta": 135}, "sites": [["Cs", "4g", 0, 0.2542, 0], ["Cs", "4h", 0, 0.2537, 0.5], ["Cs", "4i", 0.2574, 0, 0.5081], ["Cs", "4i", 0.2585, 0, 0.0082], ["Br", "2a", 0, 0, 0], ["Br", "4e", 0.25, 0.25, 0], ["Cl", "2b", 0, 0.5, 0], ["Cl", "2d", 0, 0.5, 0.5], ["Cl", "4f", 0.25, 0.25, 0.5]], "relaxed_in": "r²SCAN+rVV10", "starting_structure": "a calculated one from the Alexandria database"}, "ground_state": {"method": "r²SCAN+rVV10", "program": "dft", "energy_above_hull_meV_per_atom": 55, "magnetic_order": "antiferromagnetic"}, "notes_on_the_results": {"notes": ["Every transition is moved up by 0.01 eV, which makes the least direct gap 0.79 eV, as in HSE06. The band gap in HSE06 is 0.60 eV, and without phonons nothing is absorbed between the two.", "The transition across r²SCAN+rVV10's least direct gap is weak: its Kane energy 2|p|²/m is 0.36 eV, as a mean over polarisations. No transition at that point up to 3.0 eV higher has a mean Kane energy of 1 eV.", "Some polarisation reaches 1 per μm at 0.79 eV, and at 0.88 eV all of them do, a spread of 0.09 eV. The first polarisation lies perpendicular to the ab plane and the last along a, 89° apart.", "Up to 8 eV, the mean ε₂, smoothed by 0.1 eV, has peaks of 1.9 at 0.9 eV, 2.1 at 1.5 eV, 0.21 at 4.0 eV and 2.0 at 7.3 eV.", "Light of 589 nm lies above the direct gap, so the index there is the real part of a complex one, which we haven't tested and which can change fast with the wavelength. The mean index rises by 0.0178 from 656 to 486 nm, for an Abbe number of 20.3, which doesn't count, since the crystal absorbs at or near those wavelengths.", "The mean indices, the absorption, its onsets and the efficiency are from n and k averaged over the three principal polarisations, whose permittivities are the eigenvalues of the complex tensor. The electronic permittivity is the mean of those eigenvalues in the static limit, and so needn't be the mean index squared. At 589 nm the three polarisations have indices of 1.35, 1.36 and 1.38, and coefficients 4πk/λ of 4.7, 4.5 and 4.9 per μm. The onsets that are given for single polarisations are for linear ones, which needn't be these. Where the polarisations differ much, a real film or powder can be far from their mean, depending on its grains' size and orientation.", "Sunlight (AM1.5G) offers 62.2 mA/cm² above the band gap of 0.60 eV, of which a film 500 nm thick on a mirror, with no reflection at its front, absorbs 42.5 by direct transitions. With only the radiative loss of a perfect absorber with that gap, a film's efficiency would be 12.6%.", "Where absorption is strong near so narrow a direct gap, a small error in that gap changes the index greatly, even at long wavelengths. So the index, the permittivity and any birefringence may be far off.", "The remaining notes are on the crystal's structure and ground state.", "Each spin is spread over several atoms or lies between them. The spin density's absolute value adds up to 0.96 μB per formula unit, and the moments within atomic spheres, without their signs, to 0.11. The state that counts as parallel spins has a net moment of 1.00 μB per formula unit."]}, "run_times": {"this_property": ["HSE06 single point with band energies (30 atoms, 4 k-points, bands at 4 k-points, spin-polarised): 88 s on 32 vCPUs (Intel Xeon).", "r²SCAN+rVV10 single point with independent-particle optics, 2 runs (30 atoms, 30 k-points, spin-polarised): 1.9 min (1 k-point for the optics, 57 empty bands) and 86 min (230 empty bands, k·p interpolation between the k-points) on 16 vCPUs (Intel Xeon).", "Together these used 24 vCPU-hours."]}}